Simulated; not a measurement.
{"formula": "RbLiUTe3", "space_group": "Cmcm", "property": "Bader charges", "method": {"name": "r²SCAN+rVV10, with Bader's analysis of the density", "program": "our DFT code", "known_error": "In our tests on over 100 crystals, our DFT code's and VASP's mean charges of an element differed by 0.01 e in the median, and by about 0.3 e at most, in perchlorates, where our DFT code's match a calculation with all the electrons."}, "notes": ["Sites are numbered by element in the order of the structure's list, and are given only where an element's atoms differ by 0.05 e or more.", "A Bader charge is not an oxidation state: in a salt it's usually smaller, and in an alloy it also counts how the atoms share the space.", "Our own script averages the atoms' charges, and gives any maximum of the density on a bond between two like atoms of a non-metal or metalloid to those atoms.", "The values leave out spin–orbit coupling.", "The remaining notes are on the crystal's structure and ground state.", "A partly filled 5f shell has several states in r²SCAN, and a calculation can end in one that is up to 0.1 eV per atom above the lowest, with another gap and another ranking of the magnetic orders.", "The ground state's moments on uranium are the spins alone, without the orbital moments that spin–orbit coupling brings. The real moments on uranium, and their order, may be quite different, or they may vanish.", "With moments on an open 5f shell, the gap in r²SCAN+rVV10 was typically one to two thirds of HSE06's in our tests, both without spin–orbit coupling, which may narrow them.", "With spin–orbit coupling a gap in r²SCAN+rVV10 is usually too narrow, so it needn't be nearer the real one than the gap without.", "r²SCAN+rVV10 can choose the wrong magnetic order, or give one to a crystal that really has none."], "caution": "The crystal's structure or ground state is in some doubt; see the notes after the results.", "values": {"mean_charges_e": {"Rb": 0.8, "Li": 0.86, "U": 1.79, "Te": -1.15}, "charges_of_unlike_sites_e": {"Te1": -1.22, "Te2": -1.12}, "mean_basin_volumes_Å3": {"Rb": 29.3, "Li": 3.8, "U": 22.9, "Te": 49.4}}, "structure": {"cell": {"a": 4.528, "b": 15.395, "c": 11.727}, "sites": [["Rb", "4c", 0, 0.255, 0.25], ["Li", "4c", 0, 0.5389, 0.25], ["U", "4a", 0, 0, 0], ["Te", "4c", 0, 0.9405, 0.25], ["Te", "8f", 0, 0.37, 0.5493]], "relaxed_in": "r²SCAN+rVV10", "starting_structure": "a calculated one from the Open Quantum Materials Database"}, "ground_state": {"method": "r²SCAN+rVV10", "program": "our DFT code", "energy_above_hull_meV_per_atom": 5, "magnetic_order": "antiferromagnetic"}, "notes_on_the_results": {"notes": ["The remaining notes are on the crystal's structure and ground state.", "The ground state's band edges weren't searched for again with spin–orbit coupling, so its gap with that may be too wide."]}, "run_times": {"this_property": ["Our DFT code, r²SCAN+rVV10 single point with Bader charges (24 atoms, 48 k-points, spin-polarised): 14 min on 16 vCPUs (AMD EPYC)."]}}